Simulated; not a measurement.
{"title": "On fluorinated α-Al₂O₃(0001), with 15.3 F per nm², one Al atom takes 2 OH in exchange for the surface's halide", "sort": "ligand exchange", "process": "A model of a step in thermal atomic layer etching. Materials and reagents are varied systematically, so this pair needn't be a known or workable etch.", "surface": "fluorinated α-Al₂O₃(0001), with 15.3 F per nm². The reacting atom is one of the top Al atoms, chosen for its bonds to F. It starts with 3 O and 3 F as neighbours, of which no F is terminal.", "notation": "Each energy is that of its equation's right side less the left, so it's negative where energy is released. What isn't in square brackets is a gas.", "series": [{"series": "On fluorides and fluorinated surfaces, a metal atom takes 2 OH in exchange for the surface's halide", "what_changes": "the surface", "here": "fluorinated α-Al₂O₃(0001), with 15.3 F per nm²"}, {"series": "On fluorinated α-Al₂O₃(0001), with 15.3 F per nm², one Al atom takes 2 of an anionic ligand in exchange for the surface's halide", "what_changes": "the ligand", "here": "OH"}, {"series": "On fluorinated α-Al₂O₃(0001), with 15.3 F per nm², one Al atom takes one OH after another", "what_changes": "their number", "here": 2}], "method": {"slab": "The slab was cut from the bulk crystal, with 4 Al–O₃–Al layers, of which the lowest is held. Each outer Al and its three O were replaced by three F. Its back has the same ending, which is held too. For this record DFT relaxed all but the 28 held atoms of the slab's 126 (Al₄₂O₄₂F₄₂), in a periodic cell of 12.58 by 12.58 Å at 120° (1.37 nm²) that is 25 Å high.", "dft": "Plane-wave PAW DFT in our DFT code, with a cutoff of 570 eV (around which the plane waves fade out), the Γ point alone, Gaussian smearing of 0.02 eV and a dipole correction. Each gas is one molecule in a box, at the same cutoff. Structures were converged on r²SCAN+rVV10's own forces, to 0.03 eV/Å unless a doubt says otherwise, by our optimiser, in which a learned potential only chooses the next point. Each energy is then a single point with a search for lower electronic states, magnetic ones included. The values in HSE06-D3(BJ), rev-vdW-DF2, RPBE and ωB97M-V are such single points on r²SCAN+rVV10's structures, and not those methods' own minima or saddles. RPBE has no dispersion term, so can put a state that dispersion binds, as it does a large adsorbed molecule, far too high.", "search": "Each changed surface was searched with the potential PET-MAD-S 1.6, learned from r²SCAN without spin, with D3(BJ) added, in 144 to 480 relaxations from random starts, short hot dynamics, ligands placed anew and hops of anions. Only forms in which every ligand is whole and bonded to the reacting atom, and no other metal atom has moved by over 1.6 Å, were counted. Those counts include a deeper search, from new starts and with more moves of anions, for the surface with 2 OH on its Al atom and 2 F fewer and the surface without its Al atom and 3 F. The vacancy was also searched without the limit on moves, which gained 0.1 eV at most. Molecules' shapes and spins were searched with the learned potential OrbMol-v2. DFT relaxed the lowest one or few of each, and its own lowest is given. A lower form may exist."}, "known_errors": ["This sort missed our check against the temperatures at which chlorosilanes and TiCl₄ begin to etch fluoride powders, which tests only an order. Over 17 cases, the energy of an atom's whole removal from one flat face in r²SCAN+rVV10 put 28 of 38 like pairs (74%) in the measured order, where the mark was 75% and chance gives 50%. Those cases rest on seven slabs, and no other ligand or sort of surface was tested.", "A search with twice the effort and another seed led DFT to a form of one of the changed surfaces over 0.1 eV lower in 11 of 46 repeated cases (by up to 1.33 eV). Those repeats were made without any deeper search. On halides, slabs with 1.5 to 2.1 times the atoms changed 12 cases' energies by 0.076 eV on average (2.1% of their mean size), and by at most 0.22. VASP, on the same structures and where it found the same total moments, changed 26 cases' energies by 0.035 eV on average (1.3% of their mean size), and by at most 0.18. A finer k-mesh changed 24 cases' energies by 0.007 eV on average (0.2% of their mean size), and by at most 0.08.", "With two or more ligands on the atom, one search alone can miss a far lower form. ", "Molecules and crystals passed our check of the changes between like cases, against measured or tabulated enthalpies, which include the vibrations that these energies lack. r²SCAN+rVV10's mean errors, with their shares of the enthalpies' mean size, were 0.17 eV (5%) for 19 sublimations of halides, 0.10 eV (9%) for 13 gaseous dimers and adducts, 0.31 eV (33%) for 9 gas reactions that each exchange two to four F for Cl (half of it from InF₃ alone) and 0.33 eV (35%) for 4 reactions that form gaseous acetylacetonates. In the first two groups its values mostly lie above the enthalpies. On r²SCAN+rVV10's structures the four shares were 4, 8, 50 and 52% in HSE06-D3(BJ); 11, 10, 39 and 46% in rev-vdW-DF2; 43, 42, 41 and 53% in RPBE; 4, 5, 35 and 24% in ωB97M-V.", "Energies are electronic ones, extrapolated to no smearing, with no zero-point, thermal or entropy terms and no spin–orbit coupling. They hold for this slab and coverage, and the slab's size wasn't varied for this case.", "These are differences between minima. No barrier was calculated, nor any decomposition of the ligands, and each gas is the one written molecule, though some would condense or form larger ones."], "doubts": ["Its metal atoms are sixfold, under a closed layer of bridging F, so it's probably far less reactive than a rough fluorinated surface."], "values": [{"quantity": "energy to take up the last ligand from its acid", "definition": "[the surface with 1 OH on its Al atom and 1 F fewer] + H₂O → [the surface with 2 OH on its Al atom and 2 F fewer] + HF", "eV": {"r²SCAN+rVV10": 0.32, "HSE06-D3(BJ)": 0.24, "rev-vdW-DF2": 0.29, "RPBE": 0.43, "ωB97M-V": 0.27}, "agreement": "The 4 methods with dispersion agree on the sign, and span 0.08 eV, or 25% of r²SCAN+rVV10's value. RPBE, without dispersion, has the same sign as r²SCAN+rVV10."}, {"quantity": "energy for the atom to leave with its ligands", "definition": "[the surface with 2 OH on its Al atom and 2 F fewer] → [the surface without its Al atom and 3 F] + AlF(OH)₂", "eV": {"r²SCAN+rVV10": 5.18, "HSE06-D3(BJ)": 5.03, "rev-vdW-DF2": 4.36, "RPBE": 2.56, "ωB97M-V": 5.06}, "agreement": "The 4 methods with dispersion agree on the sign, and span 0.82 eV, or 16% of r²SCAN+rVV10's value. RPBE, without dispersion, has the same sign as r²SCAN+rVV10."}, {"quantity": "energy for the atom to leave as its plain halide", "definition": "[the starting surface] → [the surface without its Al atom and 3 F] + AlF₃", "eV": {"r²SCAN+rVV10": 4.86, "HSE06-D3(BJ)": 4.6, "rev-vdW-DF2": 4.01, "RPBE": 2.45, "ωB97M-V": 4.67}, "agreement": "The 4 methods with dispersion agree on the sign, and span 0.85 eV, or 17% of r²SCAN+rVV10's value. RPBE, without dispersion, has the same sign as r²SCAN+rVV10."}, {"quantity": "energy of the whole removal from this site", "definition": "[the starting surface] + 2 H₂O → [the surface without its Al atom and 3 F] + AlF(OH)₂ + 2 HF", "eV": {"r²SCAN+rVV10": 5.79, "HSE06-D3(BJ)": 5.49, "rev-vdW-DF2": 4.92, "RPBE": 3.4, "ωB97M-V": 5.57}, "agreement": "The 4 methods with dispersion agree on the sign, and span 0.87 eV, or 15% of r²SCAN+rVV10's value. RPBE, without dispersion, has the same sign as r²SCAN+rVV10."}], "states": {"about": "All of these are r²SCAN+rVV10's, unless a key names another method. An atom's number is its place in the cell, and a bonded neighbour is any atom within about 1.3 times the sum of the covalent radii. A slab's gap and edges are those of the whole thin slab at its k-points, surface states and underside included, so they aren't the material's own. Where a molecule has no bound empty level, its LUMO is a state of its box. The dipole is the whole cell's, and is positive where its positive end is on top. Numbers differ from state to state. Positions are those of the reacting atom, its ligands and their bonded neighbours, or of the atoms around a vacancy, with the vacuum along +z.", "each": [{"state": "the starting surface", "formula": "Al₄₂O₄₂F₄₂", "bonded_neighbours_Å": {"Al104": "F113 1.76, F116 1.76, F120 1.76, O79 1.92, O74 1.92, O73 1.92"}, "bonds_that_tie_it_to_the_surface_Å": {"Al104": [1.76, 1.76, 1.76, 1.92, 1.92, 1.92]}, "bader_charges_e": {"Al104": 2.62}, "gap_eV": {"r²SCAN+rVV10": 7.71, "HSE06-D3(BJ)": 8.7}, "band_edges_from_the_vacuum_eV": {"r²SCAN+rVV10": {"highest_filled": -9.32, "lowest_empty": -1.61}, "HSE06-D3(BJ)": {"highest_filled": -10.19, "lowest_empty": -1.5}}, "dipole_e_Å": -0.04, "positions_Å": "O73 1.11 0.96 10.24; O74 0.28 -1.44 10.24; O79 -1.39 0.48 10.24; Al104 0.00 0.00 11.48; F113 1.52 -0.31 12.31; F116 -1.03 -1.15 12.31; F120 -0.49 1.47 12.31"}, {"state": "the surface with 1 OH on its Al atom and 1 F fewer", "formula": "Al₄₂HO₄₃F₄₁", "bonded_neighbours_Å": {"Al104": "F119 1.76, F115 1.77, O126 1.78, O73 1.92, O79 1.93, O74 1.94"}, "bonds_that_tie_it_to_the_surface_Å": {"Al104": [1.76, 1.77, 1.92, 1.93, 1.94]}, "ligands'_bonds_to_metal_atoms_Å": ["OH: O126–Al95 1.85, O126–Al104 1.78"], "rise_from_its_starting_place_Å": 0.02, "bader_charges_e": {"Al104": 2.62, "O126": -1.48, "sum over the ligands": -0.84}, "gap_eV": {"r²SCAN+rVV10": 7.66, "HSE06-D3(BJ)": 8.65}, "dipole_e_Å": 0.1}, {"state": "the surface with 2 OH on its Al atom and 2 F fewer", "formula": "Al₄₂H₂O₄₄F₄₀", "bonded_neighbours_Å": {"Al104": "F115 1.77, O125 1.78, O127 1.79, O79 1.94, O73 1.95, O74 1.96"}, "bonds_that_tie_it_to_the_surface_Å": {"Al104": [1.77, 1.94, 1.95, 1.96]}, "ligands'_bonds_to_metal_atoms_Å": ["OH: O125–Al92 1.84, O125–Al104 1.78", "OH: O127–Al95 1.85, O127–Al104 1.79"], "rise_from_its_starting_place_Å": 0.05, "bader_charges_e": {"Al104": 2.61, "O125": -1.48, "O127": -1.48, "sum over the ligands": -1.69}, "gap_eV": {"r²SCAN+rVV10": 7.54, "HSE06-D3(BJ)": 8.58}, "band_edges_from_the_vacuum_eV": {"r²SCAN+rVV10": {"highest_filled": -8.87, "lowest_empty": -1.33}, "HSE06-D3(BJ)": {"highest_filled": -9.8, "lowest_empty": -1.23}}, "dipole_e_Å": 0.22, "positions_Å": "O73 1.12 0.95 10.25; O74 0.27 -1.45 10.23; O79 -1.39 0.48 10.26; Al92 -1.79 2.08 11.20; Al95 2.69 0.50 11.18; Al104 0.00 -0.01 11.52; F115 -1.06 -1.19 12.30; O125 -0.50 1.48 12.37; H126 0.08 2.02 12.91; O127 1.54 -0.35 12.37; H128 1.75 -1.17 12.81"}, {"state": "H₂O", "formula": "H₂O", "bonded_neighbours_Å": {"H1": "O2 0.96"}, "bader_charges_e": {"H1": 0.57, "O2": -1.14}}, {"state": "HF", "formula": "HF", "bonded_neighbours_Å": {"H1": "F2 0.92"}, "bader_charges_e": {"H1": 0.72, "F2": -0.72}}, {"state": "the surface without its Al atom and 3 F", "formula": "Al₄₁O₄₂F₃₉", "bonded_neighbours_Å": {"O74": "Al96 1.75, Al70 1.79, Al62 1.88", "O79": "Al92 1.75, Al69 1.79, Al62 1.88", "O73": "Al95 1.75, Al67 1.79, Al62 1.88", "Al96": "O74 1.75, O78 1.82, O83 1.86, F112 1.85, F118 1.86", "Al92": "O79 1.75, O76 1.82, O82 1.86, F106 1.85, F116 1.86", "Al95": "O73 1.75, O81 1.82, O88 1.86, F115 1.85, F111 1.86", "F116": "Al103 1.78, Al92 1.86", "F111": "Al99 1.78, Al95 1.86"}, "gap_eV": {"r²SCAN+rVV10": 6.72, "HSE06-D3(BJ)": 7.78}, "dipole_e_Å": 0.28, "positions_Å": "O73 7.45 11.89 10.23; O74 6.58 9.39 10.23; O79 4.84 11.39 10.23; Al92 4.46 12.93 10.98; Al95 8.96 11.46 10.98; Al96 5.44 8.29 10.98; F111 8.82 12.80 12.26; F116 3.37 12.13 12.26"}, {"state": "AlF(OH)₂", "formula": "AlH₂O₂F", "other_starts_relaxed_by_dft_lie_higher_by_eV": [0.05], "bonded_neighbours_Å": {"Al1": "F2 1.64, O3 1.68, O5 1.68"}, "bader_charges_e": {"Al1": 2.57, "F2": -0.88, "O3": -1.44, "O5": -1.45}, "homo_lumo_gap_eV": {"r²SCAN+rVV10": 6.73, "HSE06-D3(BJ)": 7.56}, "positions_Å": "Al1 8.18 7.83 8.15; F2 8.76 7.99 6.62; O3 7.12 6.56 8.44; H4 6.74 6.39 9.30; O5 8.64 8.88 9.38; H6 9.24 9.62 9.26"}, {"state": "AlF₃", "formula": "AlF₃", "bonded_neighbours_Å": {"Al1": "F4 1.63, F3 1.63, F2 1.63"}, "bader_charges_e": {"Al1": 2.6, "F4": -0.87}}]}, "run_times": ["r²SCAN+rVV10 relaxation in our DFT code, with the learned potential PET-MAD choosing the steps, 5 runs (122 to 128 atoms): 31 to 216 s each on 16 vCPUs (AMD EPYC, Intel Xeon).", "r²SCAN+rVV10 single point in our DFT code, with a search for lower electronic states, 5 runs (122 to 128 atoms): 44 to 171 s each on 16 vCPUs (AMD EPYC, Intel Xeon).", "search for low forms with the learned potential PET-MAD and D3(BJ), 7 runs (122 to 128 atoms): 910 to 4,270 s each on 16 vCPUs (AMD EPYC, Intel Xeon).", "search for low forms with the learned potential PET-MAD and D3(BJ) (126 atoms): 1,660 s on 32 vCPUs (Intel Xeon).", "rev-vdW-DF2 single point in our DFT code, with a search for lower electronic states, 5 runs (122 to 128 atoms): 33 to 182 s each on 16 vCPUs (AMD EPYC, Intel Xeon).", "RPBE single point in our DFT code, with a search for lower electronic states, 5 runs (122 to 128 atoms): 27 to 65 s each on 16 vCPUs (AMD EPYC, Intel Xeon, Intel Xeon Platinum 8488C).", "HSE06-D3(BJ) single point in our DFT code, with a search for lower electronic states, 3 runs (122 to 126 atoms): 11 to 13 s each on one H200.", "ωB97M-V single point in our DFT code, with a search for lower electronic states, 3 runs (122 to 126 atoms): 25 to 26 s each on one H200.", "HSE06-D3(BJ) single point in our DFT code, with a search for lower electronic states, 2 runs (127 to 128 atoms): 14 to 15 s each on one H100.", "ωB97M-V single point in our DFT code, with a search for lower electronic states (127 atoms): 812 s on 16 vCPUs (Intel Xeon).", "ωB97M-V single point in our DFT code, with a search for lower electronic states (128 atoms): 25 s on one H100.", "search for a molecule's low forms with the learned potential OrbMol-v2, 4 runs (2 to 6 atoms): 8 to 21 s each on 8 vCPUs (AMD EPYC).", "r²SCAN+rVV10 relaxation of a molecule in our DFT code, with the learned potential OrbMol-v2 choosing the steps, 5 runs (2 to 6 atoms): 12 to 52 s each on 16 vCPUs (AMD EPYC, Intel Xeon).", "r²SCAN+rVV10 single point of a molecule in our DFT code, with a search for lower electronic states, 5 runs (2 to 6 atoms): 29 to 92 s each on 8 vCPUs (AMD EPYC, Intel Xeon).", "rev-vdW-DF2 single point of a molecule in our DFT code, with a search for lower electronic states, 4 runs (2 to 6 atoms): 18 to 58 s each on 8 vCPUs (AMD EPYC, Intel Xeon).", "RPBE single point of a molecule in our DFT code, with a search for lower electronic states, 4 runs (2 to 6 atoms): 9 to 33 s each on 8 vCPUs (AMD EPYC, Intel Xeon).", "HSE06-D3(BJ) single point of a molecule in our DFT code, with a search for lower electronic states, 4 runs (2 to 6 atoms): 19 to 61 s each on 8 vCPUs (AMD EPYC, Intel Xeon).", "ωB97M-V single point of a molecule in our DFT code, with a search for lower electronic states, 4 runs (2 to 6 atoms): 63 to 203 s each on 8 vCPUs (AMD EPYC, Intel Xeon)."]}